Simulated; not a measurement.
{"formula": "Zr2O", "space_group": "Pnnm", "property": "band gap", "method": {"name": "HSE06, without phonons or spin–orbit coupling", "program": "dft", "known_error": "In our tests HSE06 closed several narrow gaps, of up to 0.3 eV, and an optical one of 0.75 eV. A zero can also be false where the real crystal has a lower symmetry."}, "notes": ["The calculation keeps the crystal's symmetry, so it could miss a gap that needs orbitals or charges to order, or atoms to pair."], "structure": {"cell": {"a": 5.165, "b": 5.74, "c": 3.214}, "sites": [["Zr", "4g", 0.2411, 0.3377, 0], ["O", "2a", 0, 0, 0]], "relaxed_in": "r²SCAN", "starting_structure": "a calculated one from the Open Quantum Materials Database"}, "values": {"band_gap_eV": 0.0}, "ground_state": {"method": "r²SCAN", "program": "dft", "energy_above_hull_meV_per_atom": 24, "band_gap_eV": 0.0, "magnetic_order": "none"}, "notes_on_the_results": {"notes": ["The remaining notes are on the crystal's structure and ground state.", "The crystal lies 24 meV per atom above another structure of this formula, one from OQMD in space group P-31m."]}, "run_times": {"this_property": ["HSE06 single point with band energies (6 atoms, 250 k-points, bands at 7 k-points): 2.8 min on 16 vCPUs (Intel Xeon)."]}}